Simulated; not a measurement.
{"formula": "CsBa2ReO6", "space_group": "R-3", "property": "spin–orbit splittings at the band edges", "method": {"name": "r²SCAN with spin–orbit coupling", "program": "dft", "known_error": "In our tests on 11 semiconductors with no atom heavier than tellurium, r²SCAN's split-off energies were typically 5% under the measured ones (in Carrier and Wei, arXiv:cond-mat/0403409), while its gaps are usually too narrow, and its spin splittings have had only one test against measurement (Sakano et al., arXiv:1205.3005)."}, "notes": ["The bands, and so the gap, were made self-consistent with spin–orbit coupling, with no atom moved.", "The crystal has an inversion, which with time reversal keeps every level twofold, so no band's spins are split.", "Coordinates of k are in the reciprocal axes of the conventional cell.", "The remaining notes are on the crystal's structure and ground state.", "The gap in r²SCAN is typically 20 to 30% too narrow, by our tests."], "values": {"r²SCAN_gap_without_the_coupling_eV": 2.47, "r²SCAN_gap_with_the_coupling_eV": 2.4, "valence_top_at": "zone-boundary point k = (0.5, 0, 0.5)", "conduction_bottom_at": "zone-boundary point k = (0, 0.5, 1)", "valence_spin_splitting_meV": 0, "valence_spin_splitting_coefficient_α_eV_Å": 0, "conduction_spin_splitting_meV": 0, "conduction_spin_splitting_coefficient_α_eV_Å": 0}, "structure": {"cell": {"a": 6.6, "c": 14.67}, "sites": [["Cs", "3a", 0, 0, 0], ["Ba", "6c", 0, 0, 0.2665], ["Re", "3b", 0, 0, 0.5], ["O", "18f", -0.0006, 0.2311, 0.4249]], "relaxed_in": "r²SCAN", "starting_structure": "a calculated one from the Alexandria database"}, "ground_state": {"method": "r²SCAN", "program": "dft", "energy_above_hull_meV_per_atom": 65, "magnetic_order": "none"}, "notes_on_the_results": {"notes": ["Without the coupling, neither edge is a threefold level that lies clear of the other bands, so no split-off energy is given."]}, "run_times": {"this_property": ["r²SCAN+SOC single point with band energies (10 atoms, 4×4×4 k-mesh, with a search for the band edges over many further k-points): 19 s on 16 vCPUs (Intel Xeon)."]}}